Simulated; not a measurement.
{"formula": "VNiAs", "space_group": "Pnma", "property": "magnetic moments under pressure", "method": {"name": "r²SCAN, from cells of slightly less and more volume with the shape and atoms relaxed, at 0 K", "program": "dft", "known_error": "In our tests of r²SCAN on three strongly magnetic metals, the net moment's fall with pressure was within 12% of the measured one in two of them, but three times too small in YFe₂, and in 29 crystals whose d ln m/d ln V was 1 or more, another meta-GGA found no magnetic order in half, and typically differed by a factor of two in the rest."}, "notes": ["r²SCAN can give V, Cr or Mn moments that are too large, or that the real metal lacks, and may then make it far too soft. In one test, on ten metals in which a third or more of the atoms were of those elements and had at least 1 μB, three bulk moduli were 24 to 43% below the measured ones, and the rest within 18%.", "The remaining notes are on the crystal's structure and ground state.", "r²SCAN can give a metal moments that are too large, or that the real one lacks, and can choose the wrong order.", "r²SCAN's large moments on V made several metals' volumes over 5% too large in our tests."], "caution": "The crystal's structure or ground state is in some doubt; see the notes after the results.", "values": {"log_moment_slope_with_log_volume": 1.72, "hydrostatic_bulk_modulus_GPa": 152}, "structure": {"cell": {"a": 6.081, "b": 3.7, "c": 7.058}, "sites": [["V", "4c", 0.0273, 0.25, 0.1722], ["Ni", "4c", 0.1442, 0.25, 0.5642], ["As", "4c", 0.2638, 0.25, 0.8758]], "relaxed_in": "r²SCAN", "starting_structure": "a calculated one from the Materials Project"}, "ground_state": {"method": "r²SCAN", "program": "dft", "energy_above_hull_meV_per_atom": 0, "magnetic_order": "antiferromagnetic"}, "notes_on_the_results": {"notes": ["With 2% less and more volume (steps of 0.02 in ln V), and the shape and atoms relaxed, in the same magnetic order, the pressure changes by +3.18 and −2.89 GPa, which is a bulk modulus of 152 GPa. Each 1% of volume changes a by 0.40%, b by 0.34% and c by 0.27%.", "The integral of the spin density's size, which is 0.79 μB per atom, changes by −3.54% when squeezed and by +3.35% when stretched, so d ln m/d ln V is 1.72.", "The remaining notes are on the crystal's structure and ground state.", "Learned potentials relaxed some other structures of this formula and put them higher, and DFT didn't calculate them, so one may still be lower.", "In its magnetic order, a distortion shifts atoms by up to 0.01 Å, which is averaged out in the structure that is given."]}, "run_times": {"this_property": ["r²SCAN relaxation in a fixed cell, 7 runs (24 atoms, 288 k-points, spin-polarised): from 49 s (1 step) to 1.9 min (4 steps) on 16 vCPUs (AMD EPYC), summing to 9.6 min."]}}